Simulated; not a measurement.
{"formula": "Sc3CuAu2", "space_group": "P4/mmm", "property": "orbital make-up of the electronic states", "method": {"name": "r²SCAN, with Löwdin's projections of the states", "program": "our DFT code", "known_error": "In our tests on 61 crystals, our DFT code and VASP agreed within 0.05 eV on a centre and 1 point on a share nine times in ten, but another choice of orbitals often changes a share by 10 to 60% of itself, and typically moves a centre by 0.1 eV, or by 0.3 for an early metal's d and 0.7 for a metal's p."}, "notes": ["Our DFT code projects the states on free atoms' orbitals, made orthogonal by Löwdin's method, and our own script averages over energy, so counts and shares are approximate.", "A shell's centre is the mean energy of the middle 80% of its filled states, over all its element's atoms, and its marks are the means around their 10% and 90% points. Its count includes its share of the bonds, so a formally empty shell has one too.", "Energies are from the Fermi level, and states are counted down to −12 eV, or −17 for Sc 3d. A shell may have gaps between its marks, so its centre is a mean and needn't be a level. Weight in a distant band can pull a mark far out, and the centre too.", "Densities of states are of both spins, and are converged to about 5%, except beside narrow peaks and in dips. Those at the Fermi level are averaged over about 0.1 eV, so beside a steep edge they take in its tail.", "The rest of the states lies in shells that aren't named, such as most elements' outer s, or in no orbital, as between the atoms. Most metals' empty p shells aren't projected on, so their neighbours' counts and shares take in part of that weight.", "The d shell of Sc is wide enough to take in part of the neighbours' states, so its weight in the filled states and at the Fermi level can be too high.", "These states are calculated without spin–orbit coupling, which would split Au 5d."], "structure": {"cell": {"a": 3.34, "c": 10}, "sites": [["Sc", "1a", 0, 0, 0], ["Sc", "2g", 0, 0, 0.3433], ["Cu", "1d", 0.5, 0.5, 0.5], ["Au", "2h", 0.5, 0.5, 0.1718]], "relaxed_in": "r²SCAN", "starting_structure": "a calculated one from the Alexandria database"}, "values": {"filled_shells": {"Sc 3d": {"electrons_per_atom": 1.9, "centre_eV": -2.22, "lower_mark_eV": -5.6, "upper_mark_eV": -0.3}, "Cu 3d": {"electrons_per_atom": 9.7, "centre_eV": -3.26, "lower_mark_eV": -3.7, "upper_mark_eV": -2.7}, "Au 5d": {"electrons_per_atom": 9.6, "centre_eV": -5.27, "lower_mark_eV": -6.0, "upper_mark_eV": -4.1}}, "states_at_the_fermi_level_per_eV_per_atom": 0.6, "mean_states_per_eV_per_atom_in_ranges_from_the_fermi_level": {"−1.5 to 0 eV": 0.57, "−0.3 to 0 eV": 0.59, "0 to 0.3 eV": 0.67, "0 to 1.5 eV": 1.06}, "shares_at_the_fermi_level_percent": {"Sc 3d": 62, "Au 5d": 5, "Cu 3d": 3, "the rest": 30}, "states_at_the_fermi_level_per_eV_per_atom_of_its_element": {"Sc 3d": 0.74, "Cu 3d": 0.1, "Au 5d": 0.089}}, "ground_state": {"method": "r²SCAN", "program": "our DFT code", "energy_above_hull_meV_per_atom": 10, "magnetic_order": "none"}, "notes_on_the_results": {"notes": ["Within 1.5 eV of the Fermi level the density of states, per eV and atom and averaged over about 0.1 eV, is highest (1.53) at +0.70 eV. It stays above half of that from +0.28 to +0.93 eV. Within 1.5 eV of the Fermi level it is lowest (0.30) at the lower end of that range."]}, "run_times": {"this_property": ["Our DFT code, r²SCAN single point with density of states (6 atoms, 484 k-points, 2,800-point k-mesh for the density of states): 30 s on 4 vCPUs (AMD EPYC)."]}}